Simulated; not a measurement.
{"formula": "BaAgSb", "space_group": "I4_1md", "property": "refractive index and optical absorption", "method": {"name": "r²SCAN+rVV10 by independent particles, moved to HSE06's gap, without excitons, local fields, phonons or spin–orbit coupling", "program": "dft", "known_error": "In our tests on 54 crystals with direct gaps over 1.2 eV, it missed the refractive index measured below the gap by 3% on average, while Abbe numbers were about a quarter too high, and absorption near the edge was often only half the measured."}, "notes": ["If p, d or f levels of Sb form a band edge, spin–orbit coupling mixes them, which can brighten a weak or forbidden transition, though not one that parity forbids, and can shrink the spread between polarisations.", "The onsets share the error of HSE06's gap. In our tests on 80 compounds of Cu or Ag, HSE06 missed the measured gap by 0.35 eV on average, and was usually too narrow.", "Coordinates of k are in the reciprocal axes of the conventional cell."], "caution": "The crystal's structure or ground state is in some doubt; see the notes after the results.", "values": {"refractive_index_at_long_wavelengths": 3.49, "electronic_permittivity": 12.2, "refractive_index_at_589_nm": 5.0, "refractive_index_at_589_nm_by_polarisation": {"across c": 5.05, "along c": 4.92}, "birefringence_at_long_wavelengths": 0.363, "birefringence_at_589_nm": 0.133, "abbe_number": null, "onset_of_direct_absorption_at_1_per_μm_eV": 1.01, "onset_above_band_gap_eV": 0.32, "onset_of_direct_absorption_at_10_per_μm_eV": 1.61, "direct_absorption_at_589_nm_per_μm": 40, "efficiency_of_an_ideal_solar_cell_0.5_μm_thick_by_direct_absorption_percent": 18.4}, "structure": {"cell": {"a": 4.76, "c": 16.672}, "sites": [["Ba", "4a", 0, 0, 0], ["Ag", "4a", 0, 0, 0.4163], ["Sb", "4a", 0, 0, 0.5827]], "relaxed_in": "r²SCAN+rVV10", "starting_structure": "a calculated one from the Alexandria database"}, "ground_state": {"method": "r²SCAN+rVV10", "program": "dft", "energy_above_hull_meV_per_atom": 48, "magnetic_order": "none"}, "notes_on_the_results": {"notes": ["Every transition is moved up by 0.30 eV, which makes the least direct gap 0.81 eV, as in HSE06. The band gap in HSE06 is 0.69 eV, and without phonons nothing is absorbed between the two.", "The transition across r²SCAN+rVV10's least direct gap, at a point near k = (0.43, 0, 1), is forbidden or nearly so: its Kane energy 2|p|²/m is under 0.01 eV. The first transition at that point whose mean Kane energy is 1 eV or more lies 0.88 eV higher.", "Some polarisation reaches 1 per μm at 0.88 eV, and at 1.09 eV all of them do, a spread of 0.21 eV. By axis, it is first reached at 1.09 eV across c and 0.88 eV along c.", "Up to 8 eV, the mean ε₂, smoothed by 0.1 eV, has peaks of 19 at 2.2 eV and 12 at 4.0 eV.", "Light of 589 nm lies above the direct gap, so the index there is the real part of a complex one, which we haven't tested and which can change fast with the wavelength. The mean index doesn't rise from 656 nm to 486, where it is 4.36 and 3.56, so it has no Abbe number.", "Sunlight (AM1.5G) offers 60.8 mA/cm² above the band gap of 0.69 eV, of which a film 500 nm thick on a mirror, with no reflection at its front, absorbs 48.3 by direct transitions. With only the radiative loss of a perfect absorber with that gap, a film's efficiency would be 18.4%.", "The remaining notes are on the crystal's structure and ground state.", "The crystal lies 48 meV per atom above another structure of this formula, one from the Materials Project in space group P6_3/mmc.", "In r²SCAN+rVV10, a gap as narrow as this crystal's is often half the real one, or less."]}, "run_times": {"this_property": ["HSE06 single point with band energies (6 atoms, 72 k-points, bands at 6 k-points): 24 s on 16 vCPUs (AMD EPYC).", "r²SCAN+rVV10 single point with independent-particle optics (6 atoms, 243 k-points, 88 bands, k·p interpolation between the k-points): 28 s on 4 vCPUs (AMD EPYC).", "r²SCAN+rVV10 single point with independent-particle optics (6 atoms, 243 k-points, 1 k-point for the optics, 21 empty bands): 25 s on 4 vCPUs (AMD EPYC).", "Together these used 9.9 vCPU-minutes."]}}